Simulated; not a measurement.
{"formula": "TaB2", "space_group": "I4_1/amd", "property": "barrier to an atom's migration", "of": {"atom": "B", "mechanism": "interstitial", "path": "the easiest"}, "method": {"name": "r²SCAN in a supercell, on paths from nudged elastic bands in the learned potential PET-MAD", "program": "The DFT code, with UPET 0.3.1 and ASE 3.30 for the paths", "known_error": ""}, "notes": ["The barrier is the least energy, above the lowest form of one isolated interstitial, at which the hops that were found join into an endless path. The energy to make the interstitial, its binding to other defects, and zero-point motion are left out.", "The supercell has 54 atoms and repeats every 8.6 Å, with the crystal's lattice held. The interstitial is neutral, since the crystal is a metal.", "The potential's own figures, the hops' lengths and the size corrections come from structures that the learned potential PET-MAD relaxed and DFT didn't. The potential was trained on r²SCAN.", "Each energy has its own size correction, for the strain between the defect and its periodic copies, which the potential finds in a cell of 324 atoms.", "The search follows a limited number of forms and hops, and can miss a lower path.", "Fixed settings of the search for hops, unless a run says otherwise: BFGS relaxes the defect's forms to 0.015 eV/Å or for 150 steps, whichever comes first. Each hop is first relaxed halfway along, in up to 5 of the roomiest ways past the atoms in between. Only hops that may bear on a barrier, and a few more, get a band, by one of those ways. Another way gets one only if its middle lies below that band's top, so a lower way can be missed. A band starts with 5 to 9 images between its ends, and has springs of 1 eV/Å² and the improved tangent. FIRE moves it to 0.3 eV/Å or for 25 steps, and then, with its top image climbing and looser limits for the others, to 0.04 eV/Å or for 80 steps. A band that passes a resting place is split there. A top image that hasn't settled is then moved on its own, by BFGS. A hop is given up if its ends relax to other places, if over 0.12 eV/Å is left on its top image, or if an atom jumps over 2.2 Å between images. In a larger cell BFGS relaxes each form and saddle to 0.01 eV/Å or for 110 steps, with a saddle kept from moving along its unstable mode, or along its band if none is found. It counts as lost there if its fastest atom's distance to one of its 4 nearest neighbours changes by over 0.3 Å. Any band still running 120 minutes into the search is stopped, and so is any relaxation at 180 minutes.", "Fixed settings of the denser bands in PET-MAD: up to 12 hops that still have no saddle, and may decide the easiest path or the barrier that was asked for, get such bands from two starts, and keep the lower. Those have 7 to 35 images between their ends, whatever number the run has set, and springs of 5 eV/Å². FIRE moves them whole for up to 250 steps, and only then do their top images climb, by BFGS. They are given up 220 minutes into the search, and in this potential the search's other two limits on time are 180 minutes longer than usual.", "Fixed settings of DFT's correction of a hop: it takes up to 10 quasi-Newton steps, which start from the potential's force constants and move no atom over 0.2 Å. They end once the next is predicted to change the energy by under 0.02 eV, or 0.06 after the last that is allowed, and that change is added. A saddle whose first forces reach 0.15 eV/Å (rms) is also tested by a step off it, if any step is left.", "The values leave out spin–orbit coupling."], "caution": "The crystal's structure or ground state is in some doubt; see the notes after the results.", "structure": {"origin_choice": 2, "cell": {"a": 3.189, "c": 10.739}, "sites": [["Ta", "4a", 0, 0.75, 0.125], ["B", "8e", 0, 0.25, 0.2917]], "relaxed_in": "r²SCAN", "starting_structure": "a calculated one from the Alexandria database"}, "values": {"barrier_eV": 0.3, "path_crosses_the_crystal": "along a, or along a like direction in a separate row", "hops_calculated_in_DFT": [{"between": "form A and form A", "length_Å": 1.25, "direction": "in the ac plane", "saddle_above_the_lowest_form_eV": 0.3}], "neighbours_of_the_atom_that_moves_farthest": {"at_the_limiting_saddle": "2 B at 1.46 Å", "nearest_other_atom_there": "Ta at 2.23 Å", "nearest_B_when_it_is_on_its_lattice_site": "3 at 1.79 to 1.83 Å"}, "size_correction_in_the_barrier_eV": -0.05, "by_the_learned_potential_alone": {"barrier_eV": 0.36, "energies_along_the_limiting_hop_without_size_correction_eV": [0.01, 0.11, 0.33, 0.41, 0.41, 0.27, 0.01], "limiting_hop_bows_by_Å": 0.0}}, "ground_state": {"method": "r²SCAN", "program": "dft", "energy_above_hull_meV_per_atom": 75, "magnetic_order": "none"}, "notes_on_the_results": {"notes": ["As the potential relaxes it, without DFT, the interstitial can rest in several forms. Form A is at (0.23, 0.25, 0.29), with 2 B at 1.48 to 1.55 Å, 1 more B at 1.77 Å and 4 Ta at 2.17 to 2.38 Å. Form B, which is 0.25 eV higher, is at (0.00, 0.25, 0.09), with 4 B at 1.69 to 1.96 Å and 3 Ta at 2.00 to 2.31 Å. Form C, which is 0.40 eV higher, is at (0.00, 0.10, 0.02), with 4 B at 1.69 to 1.94 Å and 2 Ta at 1.98 Å.", "On the potential's interstitial and saddle, r²SCAN found forces of 0.22 eV/Å (rms). Relaxing them in r²SCAN moved atoms by up to 0.10 Å. That took 1 step for the interstitial and 6 steps for the saddle.", "Of 38 candidate hops, the potential has a finished band for 22. The search dropped 8 of the 38 beforehand, for lying over about 5 eV halfway or for sliding to another resting place. With no correction for the cell's size, it has the limiting hop's top at 0.41 eV. The lowest hops that this calculation left to the potential are one from form A to form B, of 1.69 Å in the bc plane, with its top at 1.07 eV; one from form B to form C, in which 2 atoms move together, by 2.04 and 1.69 Å, at 1.15 eV; one from form B to form B, in which 2 atoms move together, by 1.69 and 1.69 Å, at 1.15 eV. Those with no finished band include one from form A to form A, of 0.74 Å along a, whose roughly relaxed middle lies at 0.01 eV.", "Joining hops into one network in all three directions takes 1.02 eV, by a calculation that rests partly on structures which only the potential relaxed.", "In the supercell the potential has 0.41 eV for the saddle that limits its own easiest path, and on the same structures, with no atom moved, a second potential, PET-OMat, has 0.47 eV.", "The remaining notes are on the crystal's structure and ground state.", "Another structure of this formula, a measured one (COD 1510838) in space group P6/mmm, lies 11 meV per atom below the crystal."]}, "run_times": {"this_property": ["The learned potential PET-MAD, relaxations and nudged elastic bands for an interstitial's hops, then single points of the smaller cell in PET-OMat (55 atoms, at least 22 paths, minima and saddles relaxed again with 325 atoms): 94 min on 16 vCPUs (AMD EPYC).", "The learned potential PET-MAD, finite-difference Hessian to precondition DFT's steps, 2 runs (55 atoms): 49 s each on 4 vCPUs (AMD EPYC).", "r²SCAN single point, 10 runs (55 atoms, 5×5×5 k-mesh): 28 to 87 s each on 16 vCPUs, summing to 9.2 min.", "Together these used 28 vCPU-hours."]}}